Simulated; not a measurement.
{"material": "amorphous Ta₈₁Pb₁₉ oxide", "family": "optical oxide films and glasses", "design": {"base": "Ta", "second": "Pb", "second_percent": 19, "third": null, "third_percent": 0, "fourth": null, "fourth_percent": 0}, "nominal_atomic_percent": {"O": 68.9, "Pb": 5.91, "Ta": 25.19}, "method": "One cell of this glass, which learned potentials quenched from the melt and DFT then relaxed. One cell's values scatter about the glass's. Springs kept the hot anions from pairing. So fast a quench leaves more disorder than a real glass has, and the composition may really crystallise or unmix. VASP then calculated the cells in r²SCAN+rVV10 at one k-point, without spin. A cell counts as relaxed if no force is over 0.15 eV/Å. A learned potential proposes how the ions follow a strain or a field, and directions in which it slides are pinned. That can leave one cell's modulus a fifth too high. The moduli are Voigt's averages, an upper bound. Neighbours are counted within 1.32 times the cation's usual distance to its three nearest anions, and their means are over the cations. The mean bond length averages each kind of bond's median. The formation energy is from the elements' crystals and molecules, whose runs had their own cutoff and k-meshes, with no correction. The electrons' responses are plain r²SCAN's. The spectrum is of independent electrons on a finer mesh, with the empty bands raised by HSE06's shift. Tauc's line is fitted where α is 30,000 to 200,000 per cm, and no gap is given where it ends well below the cells' lowest transitions. The index is at 633 nm, from ε∞ in a finite field, with that spectrum's dispersion.", "check_against_measurements": {"summary": "Against measurements on dense films and bulk glasses of oxides and oxynitrides, this method's mean error, and its root-mean-square error in a change, were: density 1% low and 5% (45 cases); Young's modulus 18% low and 21% (29 cases); index 1% high and 3% (34 cases); dielectric constant κ 3% low and 37% (76 cases); Tauc gap 13% low and 23% (31 cases, and 1 with no value). Over amorphous materials of all sorts, they were 1% high and 2% for 50 bond lengths, and 1% high and 13% for 53 coordination numbers. No formation energy or thermal conductivity was compared.", "properties": {"density": {"bar": "met", "least_change_taken_as_resolved": "12%"}, "Young's modulus": {"bar": "missed, with an error in a change of 21% (23% among films), against a bar of 11% and 64% for predicting no change", "least_change_taken_as_resolved": "26%"}, "refractive index": {"bar": "missed, with an error in a change of 4.1% among films, against a bar of 3.5% and 19% for predicting no change", "least_change_taken_as_resolved": "7%"}, "dielectric constant κ": {"bar": "missed, with an error in a change of 37% (45% among films), against a bar of 15% and 90% for predicting no change", "least_change_taken_as_resolved": "57%"}, "Tauc gap": {"bar": "missed, with an error in a change of 23%, against a bar of 9% and 39% for predicting no change", "least_change_taken_as_resolved": "26%"}, "mean bond length": {"bar": "missed, with an error in a change of 2.7% among films, against a bar of 2% and 22% for predicting no change", "least_change_taken_as_resolved": "4%"}, "mean coordination number": {"bar": "missed, with an error in a change of 13% (15% among films), against a bar of 10% and 69% for predicting no change", "least_change_taken_as_resolved": "17%"}}}, "atoms_in_the_cell": {"O": 71, "Pb": 6, "Ta": 26}, "density_g_per_cm3": 8.053, "youngs_modulus_gpa": 85.878, "mean_coordination": 5.812, "mean_bond_length_angstrom": 2.089, "formation_energy_ev_per_atom": -2.86, "static_dielectric_constant": 21.687, "refractive_index": 2.164, "tauc_gap_ev": 4.424, "bulk_modulus_gpa": 61.993, "shear_modulus_gpa": 33.834, "electronic_dielectric_constant": 4.474, "hse06_gap_between_levels_at_gamma_ev": 4.224, "failures": [], "structure_from_the_learned_potential": {"cubic_cell_side_angstrom": 11.425, "positions_angstrom": {"O": [[6.818, 10.696, 3.936], [10.802, 8.246, 2.229], [6.935, 0.147, 6.541], [8.61, 1.226, 3.985], [10.769, 3.079, 3.832], [2.254, 1.489, 3.157], [3.71, 7.499, 5.395], [4.378, 11.159, 7.11], [7.499, 1.792, 11.252], [4.928, 3.593, 11.408], [10.675, 10.948, 4.337], [5.661, 2.572, 2.351], [3.895, 2.386, 8.214], [7.617, 4.269, 10.829], [3.948, 10.057, 4.236], [2.515, 10.479, 1.721], [2.142, 6.503, 3.802], [6.006, 6.523, 4.265], [9.613, 10.568, 9.402], [7.616, 6.817, 6.388], [9.424, 6.739, 8.154], [11.025, 4.471, 7.195], [2.836, 6.768, 9.937], [10.42, 2.598, 10.681], [2.099, 4.018, 10.393], [0.113, 8.173, 9.197], [4.798, 1.018, 4.372], [8.334, 3.036, 1.955], [9.171, 4.233, 8.773], [1.529, 4.164, 5.228], [8.805, 9.048, 4.828], [5.03, 6.602, 11.167], [4.008, 9.391, 11.13], [5.252, 7.423, 7.961], [6.978, 3.862, 4.236], [1.364, 10.289, 10.981], [1.86, 10.758, 5.937], [10.572, 9.414, 0.112], [4.572, 5.461, 6.469], [1.681, 7.944, 0.834], [5.356, 2.83, 6.088], [7.057, 4.636, 7.437], [3.979, 4.302, 4.131], [0.774, 10.829, 8.245], [0.25, 1.635, 6.284], [2.969, 5.718, 0.97], [9.642, 6.715, 0.056], [8.769, 10.182, 2.045], [2.844, 8.605, 7.9], [1.456, 9.092, 3.414], [7.963, 7.544, 2.324], [9.932, 6.391, 5.747], [4.403, 5.011, 8.944], [9.229, 3.619, 5.746], [9.006, 5.149, 3.428], [6.591, 5.093, 1.685], [6.274, 2.417, 8.784], [9.592, 0.003, 6.711], [4.484, 0.356, 1.491], [8.711, 1.455, 8.665], [5.87, 9.015, 5.829], [4.092, 7.995, 2.228], [2.083, 1.366, 11.425], [4.798, 0.824, 10.633], [8.293, 9.191, 7.573], [6.579, 11.122, 9.086], [3.124, 11.34, 9.245], [0.005, 11.319, 1.844], [7.781, 8.729, 11.187], [2.175, 5.989, 7.031], [10.987, 9.141, 6.466]], "Pb": [[7.194, 6.677, 10.062], [0.487, 2.045, 1.698], [1.106, 2.274, 9.482], [0.612, 6.222, 1.974], [6.759, 10.911, 0.129], [11.04, 6.009, 9.625]], "Ta": [[8.977, 5.157, 7.078], [3.494, 6.71, 8.174], [2.619, 10.39, 7.616], [5.305, 2.998, 4.148], [5.414, 3.739, 7.713], [6.7, 3.281, 0.79], [3.59, 7.682, 0.37], [3.5, 0.201, 3.036], [11.318, 9.844, 9.754], [5.689, 10.862, 5.417], [3.083, 8.342, 3.758], [8.76, 10.681, 3.783], [9.414, 8.099, 6.389], [7.387, 5.958, 3.078], [8.745, 2.784, 9.951], [0.624, 9.636, 1.531], [11.28, 3.353, 5.733], [9.156, 8.255, 0.959], [3.655, 4.853, 10.873], [8.832, 3.106, 3.741], [4.97, 0.917, 8.777], [5.82, 7.159, 6.081], [8.267, 11.042, 8.078], [3.179, 11.288, 11.353], [11.299, 11.043, 6.059], [2.879, 5.482, 5.249]]}}, "structure_relaxed_by_dft": {"cubic_cell_side_angstrom": 11.346, "positions_angstrom": {"O": [[6.743, 10.623, 3.847], [10.664, 8.24, 2.298], [6.93, 0.143, 6.463], [8.518, 1.222, 3.944], [10.713, 3.042, 3.802], [2.17, 1.516, 3.172], [3.675, 7.448, 5.42], [4.375, 11.111, 7.05], [7.473, 1.721, 11.185], [4.852, 3.526, 0.024], [10.603, 10.9, 4.238], [5.678, 2.517, 2.369], [3.878, 2.393, 8.143], [7.541, 4.2, 10.726], [3.934, 9.993, 4.233], [2.462, 10.442, 1.72], [2.08, 6.487, 3.811], [5.871, 6.478, 4.211], [9.52, 10.503, 9.371], [7.619, 6.72, 6.216], [9.367, 6.704, 8.076], [10.984, 4.395, 7.202], [2.761, 6.742, 9.89], [10.373, 2.513, 10.592], [2.033, 4.02, 10.293], [0.114, 8.118, 9.09], [4.737, 1.037, 4.373], [8.313, 3.026, 1.905], [9.13, 4.208, 8.744], [1.521, 4.125, 5.198], [8.764, 8.981, 4.743], [4.948, 6.54, 11.106], [3.981, 9.343, 11.078], [5.27, 7.348, 7.933], [6.945, 3.919, 4.194], [1.356, 10.235, 10.899], [1.905, 10.706, 5.848], [10.502, 9.309, 0.112], [4.536, 5.411, 6.456], [1.608, 7.906, 0.849], [5.439, 2.817, 6.061], [7.008, 4.658, 7.455], [3.945, 4.277, 4.108], [0.762, 10.746, 8.152], [0.314, 1.595, 6.253], [2.9, 5.682, 1.008], [9.685, 6.612, 0.159], [8.665, 10.128, 1.945], [2.853, 8.561, 7.854], [1.405, 9.091, 3.435], [7.855, 7.503, 2.32], [9.966, 6.303, 5.697], [4.381, 4.994, 8.935], [9.167, 3.58, 5.712], [8.985, 5.137, 3.364], [6.551, 5.049, 1.645], [6.262, 2.405, 8.766], [9.569, 11.314, 6.642], [4.413, 0.41, 1.517], [8.651, 1.446, 8.534], [5.853, 8.949, 5.794], [4.038, 7.966, 2.247], [2.068, 1.399, 11.318], [4.802, 0.806, 10.584], [8.279, 9.087, 7.487], [6.53, 11.004, 9.006], [3.117, 11.29, 9.183], [11.306, 11.309, 1.774], [7.722, 8.6, 11.061], [2.138, 5.922, 7.033], [11.001, 9.033, 6.31]], "Pb": [[7.059, 6.613, 9.922], [0.471, 2.124, 1.622], [1.12, 2.262, 9.322], [0.426, 6.183, 2.005], [6.721, 10.768, 0.192], [11.038, 5.936, 9.553]], "Ta": [[8.932, 5.108, 7.045], [3.469, 6.685, 8.14], [2.614, 10.346, 7.556], [5.279, 2.989, 4.149], [5.363, 3.727, 7.702], [6.648, 3.224, 0.785], [3.507, 7.638, 0.402], [3.416, 0.223, 3.059], [11.239, 9.781, 9.689], [5.644, 10.788, 5.358], [3.021, 8.295, 3.775], [8.688, 10.607, 3.705], [9.412, 8.013, 6.292], [7.305, 5.897, 3.076], [8.686, 2.721, 9.875], [0.59, 9.608, 1.549], [11.215, 3.304, 5.709], [9.078, 8.172, 0.962], [3.601, 4.814, 10.845], [8.783, 3.103, 3.704], [4.977, 0.898, 8.73], [5.797, 7.096, 6.033], [8.223, 10.939, 7.992], [3.156, 11.231, 11.292], [11.263, 10.955, 5.953], [2.847, 5.46, 5.235]]}}, "run_times": ["melt and quench on the learned potential PET-MAD-S 1.6 (with VASP's single points, to correct its pressure), 6 runs (96 to 103 atoms): 8,019 to 9,516 s each on 4 vCPUs (AMD EPYC).", "r²SCAN+rVV10 relaxation in VASP, 6 runs (96 to 103 atoms): 730 to 2,303 s each on 16 vCPUs (AMD EPYC, Intel Xeon).", "r²SCAN response to a field in VASP, 4 runs (103 atoms): 1,841 to 3,340 s each on 16 vCPUs (AMD EPYC).", "r²SCAN+rVV10 force constants in VASP, 4 runs (103 atoms): 529 to 945 s each on 16 vCPUs (AMD EPYC, Intel Xeon).", "r²SCAN+rVV10 elastic constants in VASP, 6 runs (96 to 103 atoms): 792 to 1,436 s each on 16 vCPUs (AMD EPYC, Intel Xeon).", "HSE06 levels in VASP, 4 runs (103 atoms): 267 to 372 s each on 16 vCPUs (AMD EPYC, Intel Xeon).", "r²SCAN optical spectrum in VASP, 4 runs (103 atoms): 509 to 988 s each on 16 vCPUs (AMD EPYC, Intel Xeon).", "r²SCAN response to a field in VASP (again, by damped steps, as the Born charges had missed their sum rule), 3 runs (103 atoms): 4,664 to 5,700 s each on 16 vCPUs (AMD EPYC)."]}